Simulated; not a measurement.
{"formula": "Cs2Ce2VSe6", "space_group": "C2/m", "property": "refractive index and optical absorption", "method": {"name": "r²SCAN+rVV10 by independent particles, moved to HSE06's gap, without excitons, local fields, phonons or spin–orbit coupling", "program": "dft", "known_error": "We have no test on magnets, and in our tests on 54 other crystals with direct gaps over 1.2 eV, it missed the refractive index measured below the gap by 3% on average."}, "notes": ["In a magnet one shift for all transitions is crude, and those within an ion's own shell, which colour many such crystals, are missing. r²SCAN+rVV10 misplaces the f levels of Ce, so the transitions from or to them are unreliable.", "Spin–orbit coupling, which is left out, splits a partly filled f shell, and may change the gap and this spectrum markedly.", "HSE06 can open a false gap in a magnetic chalcogenide, pnictide or intermetallic compound of V, Cr, Fe, Co or Ni that is really a metal, or make a real gap far too wide: in one of our tests three times the measured one.", "The onsets share the error of HSE06's gap. In our tests on 44 magnetic insulators of 3d metals, HSE06 missed the measured gap, mostly an edge of absorption, by 0.7 eV on average, and was usually too wide.", "The remaining notes are on the crystal's structure and ground state.", "r²SCAN leaves the 4f electron of trivalent Ce at the Fermi level, which can make an insulator a metal. A partly filled 4f shell has several states in r²SCAN, and a calculation can end in one that is up to 0.1 eV per atom above the lowest.", "Beside the open 4f shell of trivalent Ce, Eu or Yb, the gap in r²SCAN+rVV10 usually opens at the 4f levels, and was 4 to 8 times too narrow in our tests on five oxides.", "r²SCAN+rVV10 can choose the wrong magnetic order, or give one to a crystal that really has none."], "caution": "Some of these results are doubtful; see the notes after them.", "values": {"refractive_index_at_long_wavelengths": 3.61, "electronic_permittivity": 13.0, "refractive_index_at_589_nm": 2.79, "refractive_index_at_589_nm_by_polarisation": {"at 7° from a": 2.84, "along b": 2.9, "nearly perpendicular to the ab plane": 2.69}, "birefringence_at_long_wavelengths": 1.62, "birefringence_at_589_nm": 0.205, "abbe_number": null, "onset_of_direct_absorption_at_1_per_μm_eV": 0.2, "onset_above_band_gap_eV": 0.12, "onset_of_direct_absorption_at_10_per_μm_eV": 1.78, "direct_absorption_at_589_nm_per_μm": 18, "efficiency_of_an_ideal_solar_cell_0.5_μm_thick_by_direct_absorption_percent": 0.1}, "structure": {"cell": {"a": 7.065, "b": 12.08, "c": 8.844, "beta": 105.96}, "sites": [["Cs", "4g", 0, 0.1708, 0], ["Ce", "4h", 0, 0.3326, 0.5], ["V", "2c", 0, 0, 0.5], ["Se", "4i", 0.2496, 0, 0.3202], ["Se", "8j", 0.2209, 0.1554, 0.6821]], "relaxed_in": "r²SCAN+rVV10", "starting_structure": "a calculated one from the Alexandria database"}, "ground_state": {"method": "r²SCAN+rVV10", "program": "dft", "energy_above_hull_meV_per_atom": 89, "magnetic_order": "ferromagnetic", "kind_of_order_is_decided_in_this_method": false}, "notes_on_the_results": {"notes": ["Every transition is moved down by 0.17 eV, which makes the least direct gap 0.17 eV, as in HSE06. The band gap in HSE06 is 0.09 eV, and without phonons nothing is absorbed between the two.", "The transition across r²SCAN+rVV10's least direct gap, at Γ, is forbidden or nearly so: its Kane energy 2|p|²/m is under 0.01 eV. The first transition at that point whose mean Kane energy is 1 eV or more lies 2.99 eV higher.", "Some polarisation reaches 1 per μm at 0.19 eV, but from 0.97 to 1.27 eV none does, and only at 1.40 eV do they all. The first polarisation lies along b and the last perpendicular to the ab plane, 90° apart. In between, the strongest absorption falls back to 0.01 per μm, at 1.07 eV.", "Up to 7 eV, the mean ε₂, smoothed by 0.1 eV, has peaks of 7.0 at 0.3 eV, 4.5 at 2.1 eV and 5.3 at 3.3 eV.", "Light of 589 nm lies above the direct gap, so the index there is the real part of a complex one, which we haven't tested and which can change fast with the wavelength. The mean index doesn't rise from 656 nm to 486, where it is 2.88 and 2.51, so it has no Abbe number.", "Sunlight (AM1.5G) offers 69.0 mA/cm² above the band gap of 0.09 eV, of which a film 500 nm thick on a mirror, with no reflection at its front, absorbs 56.2 by direct transitions. With only the radiative loss of a perfect absorber with that gap, a film's efficiency would be 0.1%.", "A weaker band lies below the main absorption, and the onset at 1 per μm may be either's.", "The remaining notes are on the crystal's structure and ground state.", "The magnetic order is undecided, since the lowest states are too close to rank with confidence."]}, "run_times": {"this_property": ["HSE06 single point with band energies, 2 runs (11 atoms, 3×3×3 k-mesh, bands at 7 k-points, spin-polarised): 9.8 to 17 min each on 16 vCPUs (Intel Xeon).", "PBEsol+U single point, 6 runs (11 atoms, 8 k-points, spin-polarised): 24 to 64 s each on 4 vCPUs (Intel Xeon), summing to 4.3 min.", "PBEsol+U search for the lowest filling of the orbitals (11 atoms, 8 k-points, spin-polarised, light settings): 4.4 min on 4 vCPUs (Intel Xeon).", "r²SCAN+rVV10 single point with independent-particle optics, 2 runs (11 atoms, 108 k-points, spin-polarised): 99 s (1 k-point for the optics, 45 empty bands) and 13 min (92 empty bands, k·p interpolation between the k-points) on 16 vCPUs (Intel Xeon).", "Together these used 12 vCPU-hours."]}}